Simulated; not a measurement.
{"formula": "SrCu2GaS4", "space_group": "I-42m", "property": "electric field gradients and quadrupole couplings", "method": {"name": "r²SCAN", "program": "dft", "known_error": "In our tests on 74 crystals, none a known magnet or with a U, 83 quadrupole couplings lay typically 10% from the measured ones, but small ones can be far off, and in four salts with nearly degenerate d orbitals Fe's Mössbauer splittings were mostly 1.6 to 3 times too large."}, "notes": ["The gradients are for atoms at rest. Vzz is the tensor's principal value of largest size. A coupling is the size of eQVzz/h, for the isotope's tabulated quadrupole moment Q (Stone, IAEA, INDC(NDS)-0833, 2021).", "The gradients are those of the magnetic state, whose order, uneven filling of the orbitals or slight distortion can give a site a gradient or an asymmetry that the structure's symmetry forbids. Where it makes a site's atoms differ, the largest is given. An NQR line leaves out the hyperfine field of that order, which would split it."], "caution": "Some of these results are doubtful; see the notes after them.", "values": {"sites": {"Sr": {"Vzz_1e21_V_per_m2": -0.06, "asymmetry": 0.0, "isotope": "87Sr", "quadrupole_coupling_size_MHz": 0.479, "highest_NQR_line_MHz": 0.08}, "Cu": {"Vzz_1e21_V_per_m2": 1.66, "asymmetry": 0.0, "Vzz_axis": "along c", "isotope": "63Cu", "quadrupole_coupling_size_MHz": 8.83, "highest_NQR_line_MHz": 4.41}, "Ga": {"Vzz_1e21_V_per_m2": -0.62, "asymmetry": 0.0, "isotope": "69Ga", "quadrupole_coupling_size_MHz": 2.56, "highest_NQR_line_MHz": 1.28}, "S": {"Vzz_1e21_V_per_m2": -9.82, "asymmetry": 0.01, "isotope": "33S", "quadrupole_coupling_size_MHz": 16.5, "highest_NQR_line_MHz": 8.24}}}, "structure": {"cell": {"a": 6.376, "c": 7.788}, "sites": [["Sr", "2a", 0, 0, 0], ["Cu", "4d", 0, 0.5, 0.25], ["Ga", "2b", 0, 0, 0.5], ["S", "8i", 0.2035, 0.2035, 0.3276]], "relaxed_in": "r²SCAN", "starting_structure": "a calculated one from the Alexandria database"}, "ground_state": {"method": "r²SCAN", "program": "dft", "energy_above_hull_meV_per_atom": 63, "magnetic_order": "antiferromagnetic", "kind_of_order_is_decided_in_this_method": false}, "notes_on_the_results": {"notes": ["By Löwdin's projections, Cu's d orbitals hold 9.68 electrons, and dxy + dx²−y² − (dxz + dyz)/2 − dz² is −0.18, with z along the axis of Vzz. These counts move charge from anions to cations, so they compare only between sites with like neighbours, and to about 0.03 electron. A positive imbalance makes Vzz more positive, but uneven p orbitals, which aren't counted, often outweigh it.", "At Sr, Ga and S, a coarser mesh of k-points may change the gradient by up to a quarter, or by 0.04 × 10²¹ V/m² where it is small.", "The remaining notes are on the crystal's structure and ground state.", "The magnetic order is undecided, since the lowest states are too close to rank with confidence. Only some starts reach its moments, and DFT often gives such a metal moments that the real one lacks, so this one's may not be real."]}, "run_times": {"this_property": ["r²SCAN single point with electric field gradients, 2 runs (16 atoms, spin-polarised): 27 s (288 k-points) and 39 s (588 k-points) on 16 vCPUs (AMD EPYC).", "r²SCAN single point (16 atoms, 288 k-points, spin-polarised): 33 s on 16 vCPUs (AMD EPYC).", "Together these used 26 vCPU-minutes."]}}